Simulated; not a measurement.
{"formula": "CrTe2", "space_group": "P-3m1", "property": "relaxed structure and ground state", "method": {"name": "AM05", "program": "VASP 6.6.1", "in_general": "The crystal is relaxed with density functional theory in VASP, a plane-wave PAW code, using AM05, a GGA functional, with spin. DFT starts from a learned potential's guess (PET-MAD or PET-OMat) where that lies near the starting structure, and from the starting structure too where the guess goes far. A few collinear magnetic orders are tried wherever a moment survives, and the relaxation keeps the starting symmetry unless such an order lowers it. All this is at 0 K, for perfectly ordered crystals, without zero-point energy, spin–orbit coupling, a Hubbard U or long-range dispersion forces. VASP gives the energies, forces and stresses, and our own optimiser moves the atoms and the cell, with the stress corrected for the finite cutoff.", "caveats": ["The ground state's runs didn't search the filling of the open d or f shell, so a state of lower energy, perhaps with a gap, may have been missed."]}, "caution": "Some of these results are doubtful; see the notes after them.", "values": {"volume_Å3_per_atom": 24.45, "density_g_per_cm3": 6.96, "formation_energy_eV_per_atom": -0.116, "band_gap_eV": 0.0, "magnetic_order": "ferromagnetic", "net_spin_moment_μB_per_formula_unit": 2.37, "largest_atomic_spin_moment_μB": 2.55}, "structure": {"cell": {"a": 3.744, "c": 6.042}, "sites": [["Cr", "1a", 0, 0, 0], ["Te", "2d", "1/3", "2/3", 0.2552]], "relaxed_in": "AM05", "starting_structure": "a calculated one from the Materials Project", "before_relaxation": {"space_group": "P-3m1", "cell": {"a": 3.863, "c": 6.2}, "sites": [["Cr", "1a", 0, 0, 0], ["Te", "2d", "1/3", "2/3", 0.2479]]}}, "notes_on_the_results": {"notes": ["Relaxed CrTe₂: space group P-3m1, 3 atoms in the primitive cell, 24.45 Å³ per atom, 6.96 g/cm³", "Neighbours: Cr has 6 Te at 2.66 Å [CrTe₆ octahedron]. Te has 3 Cr at 2.66 Å. The shortest Cr–Cr distance is 3.74 Å.", "The strongest bonds, judged by their lengths, form layers, and the shortest contact between those is Te–Te at 3.66 Å.", "Formation energy: −0.116 eV per atom, from bcc Cr (space group Im-3m) and trigonal Te (space group P3_121).", "Magnetism: undecided, since the lowest states are too close to rank with confidence. One has opposed spins and no net moment, and the results here are for another, which is ferromagnetic, with a net moment of 2.37 μB per formula unit (μ₀M = 0.377 T). The moments within atomic spheres, whose radii are about 0.4 of each atom's shortest bond and so grow with it, are Cr 2.55, Te −0.13 μB.", "This is the lowest state found from eight collinear starts. On the structure relaxed from parallel spins, rougher runs with fewer k-points give the states these energies in meV per Cr, by the share of Cr–Cr pairs that are opposed: parallel, 0; none at 3.74 Å, half at 6.05 Å and none at 6.47 Å, +8.0; none at 3.74 Å, all at 6.05 Å and none at 6.47 Å, +23; 2/3 at 3.74 Å, none at 6.05 Å and 1/3 at 6.47 Å, +60. With each relaxed and with the full k-points, the best other state lies 4.9 meV per Cr higher. The list leaves out further states, from +61 up.", "Band gap (AM05): none, so it is a metal. The density of states at the Fermi level, averaged over about 0.1 eV, is 0.51 per eV per atom. Its spin polarisation is 53%, in favour of the majority spin."]}, "run_times": {"this_calculation": ["VASP, AM05 single point, 11 runs (light settings): from 12 s (3 atoms, 75 k-points, spin-polarised) to 3.5 min (12 atoms, 144 k-points, spin-polarised) on 16 vCPUs, summing to 13 min.", "The learned potential PET-OMat, finite-difference Hessian to precondition DFT's relaxation, 8 runs: from 9 s (3 atoms) to 12 s (6 atoms) on 4 vCPUs (AMD EPYC), summing to 84 s.", "VASP, AM05 relaxation, 8 runs (spin-polarised): from 1.8 min (3 atoms, 1,764 k-points, 3 steps) to 20 min (12 atoms, 576 k-points, 3 steps) on 16 vCPUs, summing to 61 min.", "VASP, AM05 single point with band energies (3 atoms, 2,304 k-points, bands at 190 k-points, spin-polarised): 1.9 min on 16 vCPUs (AMD EPYC).", "Together these used 20 vCPU-hours."]}}